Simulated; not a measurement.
{"material": "I-42d SiO₂(001), distorted by relaxation, on Im-3m Mo(100)", "what": "A dielectric film's permittivity, and the inverse capacitance of its ideal interface, calculated in r²SCAN+rVV10", "check_against_measurements": "The interface capacitance from this method failed its check against measurements, so it is only an ideal, abrupt interface's and shouldn't be taken for a real device's. On six measured capacitors it did worse than guessing, being about 60 m²/F too low for two of amorphous Al₂O₃, for which sapphire stood in, and from 7 too low to 9 too high for the others. The permittivities were far better than guessing, but also missed the bars that were set beforehand: the static one through a few crystals with soft modes, and the electronic one narrowly.", "cell": {"method": "Both lattices are from r²SCAN+rVV10 in VASP, and the electrode is strained to fit the film. This is the pair's smallest fit, whose faces needn't be those that would grow. The learned potential PET-MAD, with D3's dispersion, relaxed 32 placings and chose the endings and how the two lie. r²SCAN+rVV10 in our DFT code then relaxed the stack to 0.01 eV/Å, within any symmetry that it nearly had, and with the electrode's last 3 Å held where that potential left it. The DFT runs have no spin. It wasn't searched for unstable modes, and nothing tests whether the two would react.", "film": {"bulk_lattice_lengths_A": [4.886, 4.886, 7.298], "atoms": 72, "thickness_between_outer_atoms_A": 21.1, "plane_at_the_interface_before_relaxing": "2 O"}, "electrode": {"bulk_lattice_lengths_A": [3.149, 3.149, 3.149], "atoms": 35, "thickness_between_outer_atoms_A": 9.4, "plane_at_the_interface_before_relaxing": "5 Mo", "strain_in_the_plane": "−1.9% and −1.9%"}, "shortest_distance_across": "2.06 Å, from the electrode's Mo to the film's O"}, "warnings": ["Some of these results are doubtful; see the notes after them."], "with_frozen_ions": {"method": "r²SCAN+rVV10, with electrons and then holes drawn in by a charged sheet over the film. The ions are frozen.", "program": "our DFT code", "no_value": "The gate changed the filling of the film's own levels by more than our limit, which is 2% of the added carriers, with both electrons and holes. That says nothing of a real stack's leakage, since this functional's gaps are too narrow and the levels may belong to the film's cut faces."}, "bulk_crystal": {"method": "The dielectric response of the film's bulk crystal in r²SCAN+rVV10, along the film's normal, at 0 K and in a fixed cell", "program": "our DFT code", "known_error": "Against measurements, the electronic value was 5% too high on average (41 crystals). The static one was a median of 5% off (43), but up to 60% too high where a mode is soft, and over three times too high in rutile.", "pressure_at_this_lattice_GPa": -0.3, "static_permittivity": 4.02, "electronic_permittivity": 2.21}, "structure": {"about": "As relaxed above. The first 72 atoms are the film's.", "cell_in_the_plane_A": [[4.886, 4.886], [-4.886, 4.886]], "symbols": "O Si O O Si O O Si O O Si O O Si O O Si O O Si O O Si O O Si O O Si O O Si O O Si O O Si O O Si O O Si O O Si O O Si O O Si O O Si O O Si O O Si O O Si O O Si O O Si O Mo Mo Mo Mo Mo Mo Mo Mo Mo Mo Mo Mo Mo Mo Mo Mo Mo Mo Mo Mo Mo Mo Mo Mo Mo Mo Mo Mo Mo Mo Mo Mo Mo Mo Mo", "positions_A": "-1.15 7.64 37.96; -0.18 7.98 36.85; 1.53 2.06 35.74; -0.86 8.00 35.31; -2.12 7.25 34.69; 2.13 3.30 33.53; -1.68 5.84 34.07; 2.23 4.89 33.22; 3.50 5.20 32.28; -3.76 4.88 32.84; 0.05 -0.07 31.65; -0.96 5.82 30.65; 0.56 3.60 30.54; 0.12 2.33 29.64; 0.98 2.32 28.28; -1.40 7.76 28.91; 2.50 2.36 27.74; 2.59 3.34 26.47; -1.92 5.77 27.28; 2.46 4.89 26.04; 3.50 5.16 24.83; -3.74 5.16 25.51; 0.11 -0.04 24.32; -0.86 5.81 23.73; 0.46 3.46 23.67; 0.09 2.40 22.51; 1.00 2.70 21.21; -1.34 7.69 21.93; 2.53 2.46 20.73; 2.80 3.41 19.45; -2.13 5.81 20.30; 2.39 4.89 18.95; 3.25 5.15 17.56; -4.13 5.20 18.69; 4.95 4.99 17.21; 0.33 3.12 16.89; 0.50 -0.20 36.82; 0.34 1.25 36.34; 1.21 7.08 36.63; -1.05 1.99 36.32; -2.51 2.10 35.56; -2.49 3.42 34.64; 2.32 5.68 34.62; -2.33 4.49 33.47; -1.32 3.88 32.36; 0.91 5.36 32.43; -0.20 4.66 31.49; 0.39 0.97 30.47; 0.07 8.22 31.03; -0.32 7.12 29.93; 0.98 6.57 29.13; -1.44 2.52 29.27; 2.25 7.02 28.26; -3.10 3.41 27.38; 2.77 5.83 27.31; -2.54 4.56 26.41; -1.37 3.94 25.49; 0.97 5.23 25.53; -0.20 4.61 24.60; 0.41 0.91 23.04; 0.30 8.19 23.88; -0.22 7.03 22.89; 1.02 6.40 22.05; -1.45 2.59 22.12; 2.21 7.03 21.16; -3.30 3.44 20.44; 2.78 5.97 20.08; -2.83 4.63 19.46; -1.69 4.02 18.47; 0.79 5.01 18.70; -0.34 4.45 17.67; 0.30 8.24 16.87; 0.90 1.65 6.00; -1.05 2.62 7.41; 0.90 1.65 9.04; -1.05 2.62 10.61; 0.90 1.66 12.22; -1.09 2.57 13.78; 0.78 1.72 15.42; -0.07 4.59 6.00; -2.03 5.55 7.41; -0.07 4.57 9.04; -2.03 5.55 10.62; -0.07 4.58 12.20; -2.05 5.56 13.78; -0.13 4.47 15.26; 2.86 5.56 6.00; 0.90 6.53 7.41; 2.86 5.55 9.03; 0.91 6.53 10.63; 2.85 5.54 12.18; 0.91 6.52 13.83; 2.89 5.48 15.31; -3.00 3.61 6.00; -0.07 9.46 7.41; -3.00 3.60 9.04; -0.07 9.47 10.63; -3.01 3.61 12.22; -0.08 9.46 13.80; -3.02 3.80 15.37; -1.05 7.52 6.00; 1.88 3.60 7.41; -1.05 7.51 9.04; 1.89 3.60 10.61; -1.04 7.50 12.21; 1.96 3.62 13.78; -0.83 7.44 15.34"}, "notes_on_the_results": {"warnings": ["In the film's middle, bonds have changed by 0.00 Å rms and the spacing by −3.0%. So it is no longer quite the named crystal."]}, "run_times": ["structure search with the learned potential PET-MAD and D3 (107 atoms): 239 s on 16 vCPUs (AMD EPYC).", "r²SCAN+rVV10 relaxation of the stack in our DFT code (107 atoms): 1,727 s on 16 vCPUs (AMD EPYC).", "r²SCAN+rVV10 gating of the stack with frozen ions in our DFT code, 2 runs (107 atoms): 510 to 524 s each on 16 vCPUs (AMD EPYC).", "r²SCAN+rVV10 dielectric response of the bulk crystal in our DFT code (6 atoms): 30 s on 16 vCPUs (AMD EPYC)."]}